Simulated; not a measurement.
{"formula": "LaTaO4", "space_group": "Cmc2_1", "property": "point defect", "of": {"defect": "Zr on La's site"}, "method": {"name": "HSE06 supercell at one k-point, with the atoms relaxed from where r²SCAN left them after a search in PBEsol, and corrected for its size", "program": "VASP 6.6.1, with our DFT code for the band gap and the permittivities, and pydefect 0.10.1 for the correction", "known_error": "Twenty donors' levels were 0.13 eV from measured ones on average, but the eight deeper than 0.1 eV were 0.3 off and the worst 1.2; those tests had no relaxation in the hybrid."}, "notes": ["Charges from +1 to −1 were calculated, in a supercell of 60 atoms whose images lie 9.5 Å apart. There, at one mean-value k-point, away from Γ, VASP relaxed 13 defect structures with PBEsol, and then, with r²SCAN, the best at each charge that the defect held. A relaxation stops, often at its first step in the second functional, once it is predicted to gain under 4 meV more in the first or 8 meV in the second, and that gain is counted. One that runs out of steps may have up to 50 meV left. The size correction (after Kumagai and Oba) uses a static permittivity of 27 to 67 by axis.", "In such a compound of Ta, HSE06's gap may be too wide as well as too narrow, and the levels' depths err with it.", "The remaining notes are on the crystal's structure and ground state.", "In a wide-gap oxide of Ti, V, Nb, Ta, Mo or W, the gap in r²SCAN is typically 0 to 15% below the measured edge of absorption, by our tests."], "caution": "Some of these results are doubtful; see the notes after them.", "values": {"host_band_gap_eV": 4.96, "stable_charges": [1, 0], "further_charges_may_be_stable": true, "transition_levels": [{"charges": "+1/0", "above_valence_band_eV": null, "below_conduction_band_eV": null}]}, "structure": {"cell": {"a": 3.952, "b": 14.707, "c": 5.649}, "sites": [["La", "4a", 0, 0.1712, 0], ["Ta", "4a", 0, 0.4148, 0.0473], ["O", "4a", 0, 0.0865, 0.5801], ["O", "4a", 0, 0.301, 0.2536], ["O", "4a", 0, 0.3367, 0.7804], ["O", "4a", 0, 0.4692, 0.3901]], "relaxed_in": "r²SCAN", "starting_structure": "a measured one from the Crystallography Open Database"}, "ground_state": {"method": "r²SCAN", "program": "our DFT code", "energy_above_hull_meV_per_atom": 0, "magnetic_order": "none"}, "notes_on_the_results": {"notes": ["The perfect crystal gains by a distortion that a defect or a carrier set off in another calculation, so it is probably unstable at 0 K, and these numbers are for the undistorted form.", "VASP then relaxed the perfect cell and two of the defect's structures in HSE06, on the same lattice. The perfect cell's atoms moved by up to 0.02 Å, which gained 0.05 eV, and the defect's structures were given the same moves beforehand. The valence-band top is the perfect cell's highest level, moved by r²SCAN's step from its k-point to the true top. The gap of 4.96 eV is HSE06's by our DFT code on r²SCAN's structure, plus the 0.05 eV by which relaxing widened it at the cell's k-point. These values leave out spin–orbit coupling, which narrows the ground state's gap by 0.05 eV.", "With r²SCAN, VASP also ran the states that are stable or nearly so in a larger supercell, of 120 atoms whose images lie 12.3 Å apart, but at a charge of 0, a carrier that was held in the first cell didn't stay localised there. So they all keep the first cell's energies, of which that state's is less sure than usual.", "As the Fermi level rises through the gap, the defect's charge goes from +1 to 0. (+1/0) isn't settled: at a charge of 0, the study in r²SCAN, with self-interaction taken out, traps its electron, and the hybrid binds it less than that study does, and by under 0.6 eV if at all, starting from a structure from that study. It isn't known whether the defect can turn negative.", "Counting from the valence-band top, the study from r²SCAN's energies, in HSE06's gap of 4.91 eV on r²SCAN's structure, has (+1/0) at 4.58 eV. That study's energy at a charge of 0 isn't plain r²SCAN's, whose self-interaction tends to spread a carrier. The trapped electron's energy is taken from its orbital, as calculated in the same structure without that carrier. Not all of that study's levels are settled.", "At a charge of +1, it has 6 O at 1.99 to 2.27 Å, where La had 7 O at 2.38 to 2.71 Å (of which 1 O is now 3.38 Å away), and lies 0.5 Å off the site.", "The defect's own relaxation in HSE06 gained 0.02 eV at +1. With self-interaction taken out, the study in r²SCAN traps an electron 0.33 eV from the conduction-band bottom, at a charge of 0. Methods can differ by half an eV or more on such a carrier, even on one structure.", "Where Zr has a partly filled d or f shell, its levels are less sure, since its starting structures and spins are r²SCAN's, and a hybrid too can misplace such a shell. At a charge of −1 the extra electrons spread widely from each of the search's usual starting structures that settled in PBEsol, whose conduction band lies too low. So four distorted starting structures were relaxed again at a k-point where that band lies 0.11 eV higher. None gave a settled structure with those electrons localised in the gap. A DX centre isn't ruled out.", "These further numbers aren't settled. A state at a charge of 0 isn't counted, since a carrier is bound less than in r²SCAN with its self-interaction taken out. If it is counted, then by HSE06's own states, at +1 and 0, (+1/0) lies 0.29 eV below the conduction-band bottom. The energy of so spread an electron depends on the cell. At its one k-point, the perfect crystal's lowest empty level lies 0.12 eV above the conduction-band bottom, and the electron gains up to 0.16 eV by exchange with itself.", "Places off the site weren't searched at a charge of +1, and so small an ion may lie lower at one. Only the nearest neighbours are listed, so longer bonds may be left out.", "No starting structure put a second electron into the first one's distortion, so a state with two may lie lower than any here, which would deepen its level or add one.", "Another form of this crystal is 5 meV per atom lower, so this one may be unstable to a distortion that this supercell can't hold."]}, "run_times": {"this_property": ["Our DFT code, HSE06 single point with band energies (12 atoms, 36 k-points, bands at 6 k-points): 65 s on 16 vCPUs (AMD EPYC).", "Our DFT code, r²SCAN single point with band energies (12 atoms, 135 k-points, bands at 4 k-points): 10 s on 4 vCPUs (AMD EPYC).", "Our DFT code, r²SCAN DFPT Γ-point phonons, permittivity and Born charges with their ground state (12 atoms, 48 k-points, further k-points of its own for the field's response): 23 s on 16 vCPUs (AMD EPYC).", "pydefect, finite-size charge corrections, 23 runs: 2 to 4 s each on 4 vCPUs, summing to 61 s.", "Its runs, timed or not, include those on the perfect crystal, and the semilocal search for the defect's structures."]}}